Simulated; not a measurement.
{"formula": "Ba2SrWO6", "space_group": "C2/m", "property": "Bader charges", "method": {"name": "r²SCAN, with Bader's analysis of the density", "program": "our DFT code", "known_error": "In our tests on over 100 crystals, our DFT code's and VASP's mean charges of an element differed by 0.01 e in the median, and by about 0.3 e at most, in perchlorates, where our DFT code's match a calculation with all the electrons."}, "notes": ["A Bader charge is not an oxidation state: in a salt it's usually smaller, and in an alloy it also counts how the atoms share the space.", "Our own script averages the atoms' charges, and gives any maximum of the density on a bond between two like atoms of a non-metal or metalloid to those atoms.", "The values leave out spin–orbit coupling.", "The remaining notes are on the crystal's structure and ground state.", "In a wide-gap oxide of Ti, V, Nb, Ta, Mo or W, the gap in r²SCAN is typically 0 to 15% below the measured edge of absorption, by our tests."], "values": {"mean_charges_e": {"Ba": 1.6, "Sr": 1.59, "W": 3.14, "O": -1.32}, "mean_basin_volumes_Å3": {"Ba": 23.8, "Sr": 15.5, "W": 8.5, "O": 14.5}}, "structure": {"cell": {"a": 10.444, "b": 6.035, "c": 6.139, "beta": 125.03}, "sites": [["Ba", "4i", 0.2476, 0, 0.7408], ["Sr", "2a", 0, 0, 0], ["W", "2d", 0, 0.5, 0.5], ["O", "4i", 0.2815, 0, 0.2091], ["O", "8j", 0.0403, 0.2748, 0.3232]], "relaxed_in": "r²SCAN", "starting_structure": "a calculated one from the Materials Project"}, "ground_state": {"method": "r²SCAN", "program": "our DFT code", "energy_above_hull_meV_per_atom": 0, "magnetic_order": "none"}, "run_times": {"this_property": ["Our DFT code, r²SCAN single point with Bader charges (10 atoms, 6×6×6 k-mesh): 9 s on 4 vCPUs (AMD EPYC)."]}}